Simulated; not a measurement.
{"formula": "MnPd", "space_group": "P4/mmm", "property": "surface energy and work function", "of": {"face": "(1 0 0)", "termination": "half a plane of Mn, with Pd at 1.42 Å beneath it as cut"}, "method": {"name": "r²SCAN on a slab", "program": "dft", "known_error": "In our r²SCAN tests on four faces of Fe and Ni, work functions were 0.25 to 1.0 eV too low, and Fe's mean surface energy matched measurement; other magnets' are untested."}, "notes": ["The slab was started in the crystal's magnetic order, and no other was tried at the face.", "The surface stress is rough: in our test on one face of a metal, it went from 0.8 to 1.9 N/m with the mesh and the thickness.", "The moments are sizes, for each element's outermost atoms, however deep those lie. Each is within a sphere whose radius is about 0.4 of its atom's shortest bond, so a change in that bond at the face changes the value by that alone.", "The cut leaves half of one plane on each side, and a face that ends in a whole plane can have very different values.", "The cut breaks 38.8 Mn–Pd (2.71 Å), 14.5 Mn–Mn (2.85 Å) and 9.7 Pd–Pd (2.85 Å) bonds per nm², for the two new faces together.", "The slab is bare and stoichiometric. A learned potential (PET-OMat) chose its cut and starting positions, from which r²SCAN relaxed it. A reconstruction may have been missed, and no other thickness was tried.", "The remaining notes are on the crystal's structure and ground state.", "r²SCAN can give a metal moments that are too large, or that the real one lacks, and can choose the wrong order.", "r²SCAN's large moments on Mn made several metals' volumes over 5% too large in our tests."], "caution": "The crystal's structure or ground state is in some doubt; see the notes after the results.", "values": {"surface_energy_J_per_m2": 1.98, "work_function_eV": 3.66, "tensile_surface_stress_averaged_over_directions_N_per_m": 1.6, "outer_atoms_move_out_from_slab_middle_A": {"Mn": -0.1}, "moment_within_spheres_of_topmost_atoms_μB": {"Mn": 4.33}, "their_moment_within_spheres_in_the_crystal_μB": {"Mn": 4.12}}, "structure": {"cell": {"a": 2.847, "c": 3.626}, "sites": [["Mn", "1a", 0, 0, 0], ["Pd", "1d", 0.5, 0.5, 0.5]], "relaxed_in": "r²SCAN", "starting_structure": "a calculated one from the Materials Project", "slab": {"atoms": 32, "thickness_A": 11.4, "surface_cell": {"a": 3.63, "b": 11.39, "gamma": 90.0}}}, "ground_state": {"method": "r²SCAN", "program": "dft", "energy_above_hull_meV_per_atom": 0, "magnetic_order": "antiferromagnetic"}, "notes_on_the_results": {"notes": ["Another cut of this face gives 1.92 J/m², as the mean of its two sides.", "The remaining notes are on the crystal's structure and ground state.", "The crystal's relaxation began in space group Pm-3m with 2 atoms in the primitive cell, and didn't keep that symmetry.", "Against the structure on which the magnetic orders were first compared, the lowest one's relaxation strains the crystal by up to 15.3%."]}, "run_times": {"this_property": ["The learned potential PET-OMat, first guess at the structure, which DFT may not use (4 atoms): 6 s on 4 vCPUs (Intel Xeon).", "The learned potential PET-OMat, screening and relaxations of candidate slabs, 3 runs (at most 96 atoms): from 22 s (1 face) to 1.8 min (12 faces) on 16 vCPUs, summing to 2.6 min.", "r²SCAN relaxation in a fixed cell, 5 runs (spin-polarised, cell with vacuum): from 49 s (16 atoms, 81 k-points, 3 steps) to 11 min (32 atoms, 40 k-points, 4 steps) on 16 vCPUs (AMD EPYC), summing to 22 min.", "r²SCAN single point, 7 runs (spin-polarised): from 29 s (8 atoms, 1,800 k-points) to 5.0 min (32 atoms, 75 k-points, cell with vacuum) on 16 vCPUs (AMD EPYC), summing to 15 min.", "r²SCAN single point, 3 runs (4 atoms, spin-polarised): from 37 s (3,528 k-points) to 59 s (3,450 k-points) on 4 vCPUs, summing to 2.5 min.", "Together these used 11 vCPU-hours.", "These runs were for 5 cuts of its faces together."]}}